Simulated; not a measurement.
{"formula": "V5O12", "space_group": "P2_1/c", "property": "a calculation that gave no result", "of": {"calculation": "a swap", "settings": {"elements": "electronegative"}}, "method": {"name": "a swap, for the crystal as relaxed in r²SCAN+U (U = 1 eV on V)", "program": "dft"}, "notes": ["The remaining notes are on the crystal's structure and ground state.", "r²SCAN+U can choose the wrong magnetic order, or give one to a crystal that really has none.", "A U can give moments to a compound with one d electron that really has none, as it does the metal SrVO₃, and VO₂, whose ions really pair."], "caution": "Some of these results are doubtful; see the notes after them.", "structure": {"cell": {"a": 8.919, "b": 8.957, "c": 15.287, "beta": 124.99}, "sites": [["V", "4e", 0.0394, 0.1192, 0.1414], ["V", "4e", 0.1311, 0.5316, 0.8751], ["V", "4e", 0.242, 0.6226, 0.1395], ["V", "4e", 0.3861, 0.5238, 0.6297], ["V", "4e", 0.4764, 0.2485, 0.9978], ["O", "4e", 0.0321, 0.2, 0.6677], ["O", "4e", 0.0696, 0.4932, 0.7459], ["O", "4e", 0.0613, 0.5949, 0.1441], ["O", "4e", 0.1953, 0.5713, 0.022], ["O", "4e", 0.1511, 0.5737, 0.4713], ["O", "4e", 0.2283, 0.0919, 0.1349], ["O", "4e", 0.3015, 0.1299, 0.4397], ["O", "4e", 0.302, 0.6935, 0.6648], ["O", "4e", 0.3253, 0.666, 0.9104], ["O", "4e", 0.4273, 0.5071, 0.2415], ["O", "4e", 0.4346, 0.11, 0.0642], ["O", "4e", 0.4947, 0.1713, 0.9033]], "relaxed_in": "r²SCAN+U (U = 1 eV on V)", "starting_structure": "a calculated one from the Materials Project"}, "ground_state": {"method": "r²SCAN+U", "program": "dft", "energy_above_hull_meV_per_atom": 28, "magnetic_order": "ferromagnetic", "kind_of_order_is_decided_in_this_method": false}, "notes_on_the_results": {"notes": ["Those differ slightly, which adds to the error of any difference between the runs, and can by itself fail a check.", "It was stopped before it finished.", "The remaining notes are on the crystal's structure and ground state.", "The magnetic order is undecided, since the lowest states are too close to rank with confidence."]}, "run_times": {"this_calculation": ["The learned potential PET-OMat, relaxations of a supercell with an antisite pair (136 atoms, 92 defect positions): 23 min on 16 vCPUs (AMD EPYC).", "r²SCAN+U relaxation in a fixed cell, 51 runs (136 atoms, 9 k-points, spin-polarised): from 13 min (9 steps) to 88 min (62 steps) on 16 vCPUs, summing to 49 h.", "r²SCAN+U relaxation in a fixed cell, unfinished, 5 runs (136 atoms, 9 k-points, spin-polarised): 5.6 h each on 16 vCPUs (AMD EPYC), summing to 28 h.", "r²SCAN+U single point, 10 runs (spin-polarised): from 32 s (68 atoms, 18 k-points) to 12 min (136 atoms, 9 k-points) on 16 vCPUs, summing to 64 min.", "r²SCAN+U relaxation in a fixed cell, with its SCF unconverged, 25 runs (136 atoms, 9 k-points, spin-polarised): from 46 min to 4.6 h (6 steps) on 16 vCPUs, summing to 47 h.", "r²SCAN+U relaxation in a fixed cell, unconverged, 2 runs (136 atoms, 9 k-points, spin-polarised): 80 min (61 steps) and 1.8 h (63 steps) on 16 vCPUs (AMD EPYC).", "r²SCAN+U single point, 5 runs (136 atoms, 9 k-points, spin-polarised): 23 to 49 min each on 16 vCPUs (AMD EPYC), summing to 3.4 h.", "Together these used 2101 vCPU-hours."]}}